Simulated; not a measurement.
{"formula": "Fe2O(SO4)2·7H2O", "space_group": "P-1", "property": "band gap", "method": {"name": "HSE06, without phonons or spin–orbit coupling", "program": "dft", "known_error": "In our tests on 44 magnetic insulators of 3d metals, HSE06 missed the measured gap, mostly an edge of absorption, by 0.7 eV on average, and was usually too wide."}, "notes": ["The least direct gap is taken within one spin.", "Excitations within a partly filled d shell can absorb light far below this gap.", "Coordinates of k are in the reciprocal axes of the conventional cell.", "The remaining notes are on the crystal's structure and ground state.", "r²SCAN+U+rVV10 can choose the wrong magnetic order, or give one to a crystal that really has none."], "values": {"band_gap_eV": 3.89, "gap_type": "indirect, but nearly direct", "valence_top_at": "Γ", "conduction_bottom_at": "zone-boundary point k = (0.5, 0, 0)", "least_direct_gap_eV": 3.92, "least_direct_gap_at": "Γ", "sizes_of_the_largest_moments_within_atomic_spheres_μB": {"Fe": 3.98, "O": 0.13}}, "structure": {"cell": {"a": 6.587, "b": 8.68, "c": 11.479, "alpha": 98.8, "beta": 95.7, "gamma": 90.13}, "sites": [["Fe", "2i", 0.1454, 0.4086, 0.4352], ["Fe", "2i", 0.2278, 0.4302, 0.7395], ["H", "2i", -0.0659, 0.2466, 0.7832], ["H", "2i", 0.0293, 0.8094, 0.4671], ["H", "2i", 0.0557, 0.86, 0.6055], ["H", "2i", 0.1113, 0.1336, 0.7355], ["H", "2i", 0.1683, 0.9056, 0.7967], ["H", "2i", 0.1947, 0.7937, 0.0528], ["H", "2i", 0.3111, 0.1209, 0.2807], ["H", "2i", 0.34, 0.3765, 0.9595], ["H", "2i", 0.3435, 0.9521, 0.7236], ["H", "2i", 0.3115, 0.876, 0.1739], ["H", "2i", 0.3808, -0.0097, 0.3548], ["H", "2i", 0.4523, 0.6507, 0.6811], ["H", "2i", 0.471, 0.3609, 0.1847], ["H", "2i", 0.4699, 0.6669, 0.1162], ["S", "2i", 0.0753, 0.3152, 0.1448], ["S", "2i", 0.4399, 0.7149, 0.4325], ["O", "2i", 0.0384, 0.1935, 0.4618], ["O", "2i", 0.0299, 0.5324, 0.8473], ["O", "2i", 0.0632, 0.8121, 0.912], ["O", "2i", 0.0468, 0.2368, 0.7313], ["O", "2i", 0.1166, 0.4937, 0.597], ["O", "2i", 0.1438, 0.2863, 0.2687], ["O", "2i", 0.1947, 0.9548, 0.7284], ["O", "2i", 0.259, 0.3241, 0.0838], ["O", "2i", 0.2598, 0.7746, 0.1297], ["O", "2i", 0.2865, 0.5907, 0.3828], ["O", "2i", 0.3427, 0.8636, 0.4621], ["O", "2i", 0.4037, 0.3951, 0.8891], ["O", "2i", 0.3964, 0.0293, 0.2803], ["O", "2i", 0.4091, 0.6281, 0.7558], ["O", "2i", 0.4164, 0.2739, 0.6579], ["O", "2i", 0.4429, 0.3306, 0.4597]], "relaxed_in": "r²SCAN+U+rVV10 (U = 2.5 eV on Fe)", "starting_structure": "a measured one from the Crystallography Open Database"}, "ground_state": {"method": "r²SCAN+U+rVV10", "program": "dft", "energy_above_hull_meV_per_atom": 0, "band_gap_eV": 2.82, "magnetic_order": "ferrimagnetic"}, "notes_on_the_results": {"notes": ["Both edges belong to the spin of the negative moments.", "The remaining notes are on the crystal's structure and ground state.", "Its volume ends 7% smaller than in the measured structure from which it began. The calculation leaves out thermal and zero-point expansion.", "Its opposed Fe moments are equal, as in an antiferromagnet, and it counts as ferrimagnetic only because no symmetry relates their sites."]}, "run_times": {"this_property": ["HSE06 single point with band energies (68 atoms, 12 k-points, bands at 5 k-points, spin-polarised): 63 s on 32 vCPUs (AMD EPYC)."]}}